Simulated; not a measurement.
{"formula": "GaCrTaO6", "space_group": "P4_2nm", "property": "magnetic ground state among collinear orders", "method": {"name": "r²SCAN", "program": "dft", "known_error": "On insulators without a U in our tests, it told rightly whether a magnet has a net moment or is an antiferromagnet in 124 of 135, missed measured ordered moments by 0.4 μB on average, and gave an order to 9 of 22 that really have none. Its competing phases and elements may have used any of our builds. Put on one zero, their energies agreed within 0.13 meV per atom in nine of ten, but about one magnetic run in fifty ended in another state."}, "notes": ["The moments are spins alone, and a site's is that within a sphere whose radius is about 0.4 of its atom's shortest bond.", "A label such as O3 counts that element's sites, in the structure's order.", "The values with spin–orbit coupling rest on a further run, with no atom moved and the spins started along c. All the others leave it out."], "caution": "Some of these results are doubtful; see the notes after them.", "structure": {"cell": {"a": 4.56, "c": 8.967}, "sites": [["Ga", "2a", 0, 0, 0], ["Cr", "2a", 0, 0, 0.3316], ["Ta", "2a", 0, 0, 0.6625], ["O", "4c", 0.1936, 0.1936, 0.1708], ["O", "4c", 0.1968, 0.1968, 0.4968], ["O", "4c", 0.2063, 0.2063, 0.8316]], "relaxed_in": "r²SCAN", "starting_structure": "a calculated one from the Alexandria database"}, "values": {"magnetic_order": "ferromagnetic", "kind_of_order_is_decided_in_this_method": true, "net_moment_μB_per_formula_unit": 2.0, "magnetisation_T": 0.25, "site_moments_μB": {"Cr": 1.72, "O3": -0.05}, "with_spin_orbit": {"sizes_of_spin_moments_μB": {"Cr": 1.72}, "net_spin_moment_μB_per_formula_unit": 2.0}, "without_it_on_the_same_k_points": {"sizes_of_spin_moments_μB": {"Cr": 1.72}, "net_spin_moment_μB_per_formula_unit": 2.0}, "list_of_orders": [{"order": "parallel spins", "energy_meV_per_magnetic_atom": 0}, {"order": "spins opposed in all of the Cr–Cr pairs at 4.56 Å and half at 5.52 Å", "energy_meV_per_magnetic_atom": 1.2}, {"order": "spins opposed in none of the Cr–Cr pairs at 4.56 Å and half at 5.52 Å", "energy_meV_per_magnetic_atom": 1.6}, {"order": "spins opposed in half of the Cr–Cr pairs at 4.56 Å and half at 5.52 Å", "energy_meV_per_magnetic_atom": 3.1}]}, "ground_state": {"method": "r²SCAN", "program": "dft", "energy_above_hull_meV_per_atom": 62}, "notes_on_the_results": {"notes": ["By their coarse meshes of k-points, the list's energies can be several meV off.", "This is the lowest state found from 14 collinear starts. The list's distances and energies, per Cr, are from rougher runs with fewer k-points, on the structure relaxed from parallel spins. With the full k-points, and relaxed only where that promised a gain, the best other state of short period (spins opposed in none of the pairs at 4.56 Å and all at 5.52 Å) lies 3.2 meV per Cr higher. An order that turns over less often, as with two layers up and two down, or unevenly, as with one spin in four, lies closer to parallel spins, at +1.2 meV per Cr with the full k-points, but isn't counted as the best other state. At least one more order whose period is longer than the shortest in its direction lies closer too, and isn't counted either. The list leaves out further states, from +3.2 up.", "Without a U, the gap in r²SCAN of a compound with moments on an open d shell can be several times too narrow."]}}